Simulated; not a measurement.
{"formula": "TiOBr", "space_group": "Pmmn", "property": "relaxed structure and ground state", "method": {"name": "RPBE", "program": "dft", "in_general": "The crystal is relaxed with density functional theory in a plane-wave PAW code, using RPBE, a GGA functional, with spin. DFT starts from a learned potential's guess (PET-MAD or PET-OMat) where that lies near the starting structure, and from the starting structure too where the guess goes far. A few collinear magnetic orders are tried wherever a moment survives, and the relaxation keeps the starting symmetry unless such an order lowers it. All this is at 0 K, for perfectly ordered crystals, without zero-point energy, spin–orbit coupling, a Hubbard U or long-range dispersion forces.", "caveats": ["The ground state's runs didn't search the filling of the open d or f shell, so a state of lower energy, perhaps with a gap, may have been missed."]}, "caution": "Some of these results are doubtful; see the notes after them.", "values": {"volume_Å3_per_atom": 23.02, "density_g_per_cm3": 3.46, "formation_energy_eV_per_atom": -2.022, "band_gap_eV": 0.0, "magnetic_order": "antiferromagnetic", "net_spin_moment_μB_per_formula_unit": 0.0, "largest_atomic_spin_moment_μB": 0.07}, "structure": {"origin_choice": 2, "cell": {"a": 3.415, "b": 4.106, "c": 9.851}, "sites": [["Ti", "2a", 0.25, 0.25, 0.0648], ["O", "2b", 0.25, 0.75, 0.0531], ["Br", "2b", 0.25, 0.75, 0.7325]], "relaxed_in": "RPBE", "starting_structure": "a measured one from the Crystallography Open Database", "before_relaxation": {"space_group": "Pmmn", "origin_choice": 2, "cell": {"a": 3.487, "b": 3.787, "c": 8.529}, "sites": [["Ti", "2a", 0.25, 0.25, 0.1108], ["O", "2b", 0.25, 0.75, 0.055], ["Br", "2b", 0.25, 0.75, 0.672]]}}, "measured": ["Measured at an unlisted temperature: a = 3.487 Å, b = 3.787 Å and c = 8.529 Å (Zeitschrift für anorganische und allgemeine Chemie 387, 137, 1972; COD 1523160). The relaxed volume is 22.6% larger. In the measured cell, the relaxed fractional coordinates put the farthest atom 0.52 Å from its measured place."], "notes_on_the_results": {"notes": ["Relaxed TiOBr: space group Pmmn, 6 atoms in the primitive cell, 23.02 Å³ per atom, 3.46 g/cm³", "Neighbours: Ti has 4 O at 2.06 Å and 2 Br at 2.63 Å [TiO₄Br₂ octahedron, angles 81 to 112°]. O has 4 Ti at 2.06 Å. Br has 2 Ti at 2.63 Å (81° apart). The shortest Ti–Ti distance is 2.96 Å.", "The strongest bonds, judged by their lengths, form layers, and the shortest contact between those is Br–Br at 5.30 Å.", "DFT ends in this structure both from the starting structure and from a learned potential's guess.", "Formation energy: −2.022 eV per atom, from hcp Ti (space group P6_3/mmc), O₂ molecules and solid Br₂ (space group Cmce).", "Magnetism: antiferromagnetic, with no net moment. Spins are opposed in 1/4 of the Ti–Ti pairs at 2.96 Å and in half at 3.41 Å. The pairs that O bridges at over 140° are Ti–O–Ti at 4.11 Å (174°), half opposed. The moments within atomic spheres, whose radii are about 0.4 of each atom's shortest bond and so grow with it, are Ti ±0.07 μB.", "This is the lowest state found from 16 collinear starts. On one structure close to the final one, rougher runs with fewer k-points give the states these energies in meV per Ti, by the share of Ti–Ti pairs that are opposed: none at 2.96 Å, none at 4.11 Å and all at 8.98 Å (0.2 μB on Ti), 0.0; parallel (0.2 μB on Ti), 0; half at 2.96 Å, none at 4.11 Å and half at 8.98 Å, +5.3. The order that ends lowest has 1/4 at 2.96 Å, half at 4.11 Å and 3/4 at 8.98 Å opposed. With each relaxed and with the full k-points, this state lies 24 meV per Ti below parallel spins. The order that is lowest in the list ends 24 meV per Ti above this one.", "This order shifts atoms by up to 0.09 Å, which is averaged out in the structure above. Before that averaging, Ti has 4 O at 2.00 to 2.12 Å.", "Band gap (RPBE): none, so it is a metal. The density of states at the Fermi level, averaged over about 0.1 eV, is 0.50 per eV per atom."], "on_the_method": {"caveats": ["Its layers, chains or molecules are all but unbound in this functional, so its volume probably depends on where the relaxation stopped."]}}, "run_times": {"this_calculation": ["RPBE single point, 33 runs: from 4 s (6 atoms, 120 k-points, light settings) to 11 s (12 atoms, 72 k-points, spin-polarised, light settings) on 4 vCPUs (AMD EPYC), summing to 3.6 min.", "RPBE single point, 7 runs (24 atoms, spin-polarised, light settings): from 6 s (48 k-points) to 24 s (54 k-points) on 16 vCPUs, summing to 78 s.", "RPBE relaxation, 5 runs (6 atoms): from 7 s (100 k-points, spin-polarised, 3 steps) to 28 s (270 k-points, 19 steps) on 4 vCPUs (AMD EPYC), summing to 75 s.", "RPBE relaxation, 17 runs: from 7 s (6 atoms, 648 k-points, 6 steps) to 2.8 min (24 atoms, 81 k-points, spin-polarised, 19 steps) on 16 vCPUs, summing to 11 min.", "RPBE single point with band energies (24 atoms, 192 k-points, bands at 124 k-points, spin-polarised): 45 s on 16 vCPUs (AMD EPYC).", "Together these used 3.7 vCPU-hours."]}}